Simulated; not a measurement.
{"formula": "TiCo2", "space_group": "P6_3/mmc", "property": "relaxed structure and formation energy", "method": {"name": "r²SCAN", "program": "dft", "known_error": "On magnetic metals in our tests, it missed measured formation enthalpies by 0.08 eV per atom and volumes by 2% on average. Its competing phases and elements may have used any of our builds. Put on one zero, their energies agreed within 0.13 meV per atom in nine of ten, but about one magnetic run in fifty ended in another state."}, "notes": ["A learned potential took the relaxation's first steps, and DFT finished it. No distortion of lower symmetry was looked for, except any that an order of spins or orbitals brings, so the crystal may be unstable against one.", "The hull is built from a list of measured and predicted phases of these elements, in the same method. Most of those were relaxed by a learned potential and then loosely by DFT, which in a few left the potential's cell as it was.", "In our tests the cohesive energies of 22 transition metals missed by 0.4 eV per atom on average, and a compound carries its elements' errors in proportion.", "The states at the Fermi level are averaged over about 0.1 eV.", "A label such as Co1 counts that element's sites, in the structure's order.", "A crystal with this formula and space group has been made, but this one began from another, predicted structure, and needn't have the same arrangement of atoms.", "The formation energy is relative to ω-Ti (lower in r²SCAN than its usual form) and ferromagnetic fcc Co (lower in r²SCAN than its usual form).", "r²SCAN puts the magnetic metals Cr, Fe and Co too low in energy beside many of their compounds, so one that has been made can seem unstable, most of all where that element is among its competing phases. In our tests, the formation energies of CoSb, Co₂P, Zr₂Co, HfCo₂, FeGe, FeSi and Cr₃Si lay about 0.1 to 0.2 eV per atom above measured ones, but those of Pt's alloys with Cr or Fe (CrPt₃, FePt, FePt₃ and Fe₃Pt) lay about as far below.", "r²SCAN can give a metal moments that are too large, or that the real one lacks, and can choose the wrong order."], "values": {"formation_energy_eV_per_atom": -0.222, "energy_above_hull_meV_per_atom": 50, "cohesive_energy_eV_per_atom": 4.93, "band_gap_eV": 0.0, "states_at_fermi_level_per_eV_per_atom": 1.09, "unenhanced_sommerfeld_coefficient_mJ_per_K2_per_mol_of_atoms": 2.58, "density_g_per_cm3": 7.37, "volume_Å3_per_atom": 12.44, "magnetic_order": "ferrimagnetic", "kind_of_order_is_decided_in_this_method": true, "net_moment_μB_per_formula_unit": 1.93, "dimensions_of_bonding": 3, "is_polar": false, "nearest_neighbours_Å": {"Co–Co": 2.32, "Ti–Co": 2.74}, "neighbours": {"Ti": "12 Co (3 at 2.74, 3 at 2.77 and 6 at 2.78 Å) and 4 Ti (3 at 2.89 and 1 at 2.91 Å)", "Co1": "6 Co at 2.37 Å and 6 Ti at 2.77 Å [icosahedron]", "Co2": "6 Co (2 at 2.32, 2 at 2.37 and 2 at 2.42 Å) and 6 Ti (2 at 2.74 and 4 at 2.78 Å) [icosahedron]"}, "lowest_mixture_of_other_formulas": [{"formula": "TiCo", "space_group": "Pm-3m", "share_of_atoms": 0.667, "formation_energy_eV_per_atom": -0.408, "structure_is_from": "the Materials Project"}, {"formula": "Co", "share_of_atoms": 0.333}], "energy_above_that_mixture_meV_per_atom": 50}, "measured": ["Measured on TiCo2 (Fd-3m): volume 12.55 Å³/atom (diffraction)."], "structure": {"cell": {"a": 4.738, "c": 7.679}, "sites": [["Ti", "4f", "1/3", "2/3", 0.0606], ["Co", "2a", 0, 0, 0], ["Co", "6h", 0.83, 0.66, 0.25]], "relaxed_in": "r²SCAN", "before_relaxation": {"source": "a calculated one from the Open Quantum Materials Database", "space_group": "P6_3/mmc", "cell": {"a": 4.686, "c": 7.63}, "sites": [["Ti", "4f", "1/3", "2/3", 0.0668], ["Co", "2a", 0, 0, 0], ["Co", "6h", 0.8301, 0.6602, 0.25]]}}, "notes_on_the_results": {"notes": ["Another structure of this formula, a measured one (COD 1525441) in space group Fd-3m, lies 2 meV per atom below the crystal, which counts as a tie, and has nearly the same volume.", "The relaxed crystal is itself among the listed phases."]}, "run_times": {"relaxation_and_ground_state": ["The learned potential PET-OMat, first guess at the structure, which DFT may not use (12 atoms): 11 s on 4 vCPUs (Intel Xeon).", "r²SCAN single point, 2 runs (12 atoms, spin-polarised): 31 s (75 k-points) and 51 s (320 k-points, light settings) on 4 vCPUs (Intel Xeon).", "r²SCAN single point, 7 runs (12 atoms, 320 k-points, spin-polarised, light settings): 3.8 to 9.3 min each on 16 vCPUs, summing to 37 min.", "r²SCAN relaxation, 2 runs (spin-polarised): 12 s (12 atoms, 320 k-points, 8 steps) and 39 s (24 atoms, 128 k-points, 7 steps) on 16 vCPUs.", "r²SCAN single point, 21 runs (12 atoms, 320 k-points, light settings): from 13 s to 67 s (spin-polarised) on 4 vCPUs (Intel Xeon), summing to 15 min.", "r²SCAN single point, 25 runs (spin-polarised): from 12 s (12 atoms, 320 k-points, light settings) to 65 s (24 atoms, 320 k-points) on 16 vCPUs, summing to 14 min.", "r²SCAN single point with band energies (12 atoms, 847 k-points, bands at 138 k-points, spin-polarised): 19 s on 16 vCPUs (Intel Xeon).", "Together these used 15 vCPU-hours."]}}